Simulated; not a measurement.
{"series": "Crystals in Pm-3m with 3 Tl and 1 X in the primitive cell: Hall coefficients", "what_changes": "the element X, and at times its site or the structure's type", "about": "These values are gathered from the members' own records, and the series may have further members that aren't given here. A pair of members is compared in the methods that have both. The methods disagree on it if two put it in opposite orders, each by more than any stated margin, and it's otherwise too close to tell if one is within that margin. Signs are counted likewise. A percentage is null where the mean size is within the margin. Agreement between methods doesn't show that they're right.", "quantities": [{"quantity": "the mean weak-field Hall coefficient at 295 K, for equal mean free paths, in 1e-10 m³/C", "methods_and_checks": ["Plane-wave PAW DFT, on perfect crystals at zero pressure, some of which may really be disordered, or stable only at another pressure or temperature. The main method is r²SCAN. Every method takes the main one's 0 K lattice. The transport is semiclassical, and the scattering isn't calculated: all states are assumed to have equal paths. The mean is a third of the Hall tensor's trace, and is negative for electrons. Our Hall coefficients missed their lab check, which was fixed beforehand for equal paths. In 15 nonmagnetic compounds at room temperature, two of them silicides and none an aluminide, the main method's differed from the measured ones by a median 59%, with one sign wrong, and 5 of 14 elements' signs were wrong too. For equal times the compounds' differed by 57%, with no sign wrong. With the phonons' own scattering they differed by 39%, with no sign wrong, in the 14 that gave a value. Most of the measurements are of films or were read off figures, and three doubtful ones were left out. Other studies of three of our worst misses, which we looked for only afterwards, differ from those used by up to tenfold and lie nearer to ours, so these figures may overstate our errors up to twofold."], "members": [{"member": "CaTl3 (Pm-3m)", "note": "In r²SCAN its bands' parts of the mean Hall coefficient for equal paths nearly cancel, so unequal scattering could change even its sign.", "r²SCAN": -1.35, "PBEsol": -1.06, "LAK": -1.3, "HSE06": -1.44, "r²SCAN with spin–orbit coupling": -2.48}, {"member": "YTl3 (Pm-3m)", "note": "The mean Hall coefficient's sign depends on the scattering: r²SCAN's for equal paths is the opposite of that for equal times and the phonons' own scattering in r²SCAN, PBEsol and RPBE, and so may be wrong. In r²SCAN its bands' parts of the mean Hall coefficient for equal paths nearly cancel, so unequal scattering could change even its sign.", "r²SCAN": 0.486, "PBEsol": 0.476, "LAK": 0.629, "HSE06": 0.458, "r²SCAN with spin–orbit coupling": 1.07}, {"member": "LaTl3 (Pm-3m)", "note": "In HSE06 the program warned of a possible lower state, with a gap or unpaired spins, though true metals can get that warning too. None was searched for. The mean Hall coefficient's sign depends on the scattering: r²SCAN's for equal paths is the opposite of that for equal times and the phonons' own scattering in r²SCAN, PBEsol and RPBE, and so may be wrong. In r²SCAN its bands' parts of the mean Hall coefficient for equal paths nearly cancel, so unequal scattering could change even its sign.", "r²SCAN": 1.12, "PBEsol": 1.06, "LAK": 1.3, "HSE06": 1.59, "r²SCAN with spin–orbit coupling": 2.55}, {"member": "LuTl3 (Pm-3m)", "note": "In r²SCAN its bands' parts of the mean Hall coefficient for equal paths nearly cancel, so unequal scattering could change even its sign.", "r²SCAN": -0.171, "PBEsol": -0.102, "LAK": -0.123, "HSE06": -0.275, "r²SCAN with spin–orbit coupling": -0.108}], "agreement": {"margin": 0.05, "all methods": {"on_each_member's_sign": {"agree": 4, "disagree": 0}, "on_each_pair's_order": {"agree": 6, "disagree": 0}}, "PBEsol against r²SCAN": {"on_each_member's_sign": {"agree": 4, "disagree": 0}, "on_each_pair's_order": {"agree": 6, "disagree": 0}, "mean_difference": 0.0722, "mean_absolute_difference_as_percent_of_the_mean_size": 13.7, "mean_absolute_difference_in_changes_between_members_as_percent_of_their_mean_size": 14.0}, "LAK against r²SCAN": {"on_each_member's_sign": {"agree": 4, "disagree": 0}, "on_each_pair's_order": {"agree": 6, "disagree": 0}, "mean_difference": 0.105, "mean_absolute_difference_as_percent_of_the_mean_size": 13.5, "mean_absolute_difference_in_changes_between_members_as_percent_of_their_mean_size": 6.1}, "HSE06 against r²SCAN": {"on_each_member's_sign": {"agree": 4, "disagree": 0}, "on_each_pair's_order": {"agree": 6, "disagree": 0}, "mean_difference": 0.062, "mean_absolute_difference_as_percent_of_the_mean_size": 22.1, "mean_absolute_difference_in_changes_between_members_as_percent_of_their_mean_size": 22.1}, "r²SCAN with spin–orbit coupling against r²SCAN": {"on_each_member's_sign": {"agree": 4, "disagree": 0}, "on_each_pair's_order": {"agree": 6, "disagree": 0}, "mean_difference": 0.237, "mean_absolute_difference_as_percent_of_the_mean_size": 102.6, "mean_absolute_difference_in_changes_between_members_as_percent_of_their_mean_size": 101.7}}}, {"quantity": "the mean weak-field Hall coefficient at 295 K, for equal relaxation times, in 1e-10 m³/C", "methods_and_checks": ["Plane-wave PAW DFT, on perfect crystals at zero pressure, some of which may really be disordered, or stable only at another pressure or temperature. The main method is r²SCAN. Every method takes the main one's 0 K lattice. The transport is semiclassical, and the scattering isn't calculated: all states are assumed to have equal times. The mean is a third of the Hall tensor's trace, and is negative for electrons. Our Hall coefficients missed their lab check, which was fixed beforehand for equal paths. In 15 nonmagnetic compounds at room temperature, two of them silicides and none an aluminide, the main method's differed from the measured ones by a median 59%, with one sign wrong, and 5 of 14 elements' signs were wrong too. For equal times the compounds' differed by 57%, with no sign wrong. With the phonons' own scattering they differed by 39%, with no sign wrong, in the 14 that gave a value. Most of the measurements are of films or were read off figures, and three doubtful ones were left out. Other studies of three of our worst misses, which we looked for only afterwards, differ from those used by up to tenfold and lie nearer to ours, so these figures may overstate our errors up to twofold."], "members": [{"member": "CaTl3 (Pm-3m)", "note": "In r²SCAN its bands' parts of the mean Hall coefficient for equal paths nearly cancel, so unequal scattering could change even its sign.", "r²SCAN": -1.18, "PBEsol": -0.938, "LAK": -1.21, "HSE06": -1.14, "r²SCAN with spin–orbit coupling": -3.6}, {"member": "YTl3 (Pm-3m)", "note": "The mean Hall coefficient's sign depends on the scattering: r²SCAN's for equal paths is the opposite of that for equal times and the phonons' own scattering in r²SCAN, PBEsol and RPBE, and so may be wrong. In r²SCAN its bands' parts of the mean Hall coefficient for equal paths nearly cancel, so unequal scattering could change even its sign.", "r²SCAN": -2.75, "PBEsol": -2.88, "LAK": -2.72, "HSE06": -2.65, "r²SCAN with spin–orbit coupling": -3.75}, {"member": "LaTl3 (Pm-3m)", "note": "In HSE06 the program warned of a possible lower state, with a gap or unpaired spins, though true metals can get that warning too. None was searched for. The mean Hall coefficient's sign depends on the scattering: r²SCAN's for equal paths is the opposite of that for equal times and the phonons' own scattering in r²SCAN, PBEsol and RPBE, and so may be wrong. In r²SCAN its bands' parts of the mean Hall coefficient for equal paths nearly cancel, so unequal scattering could change even its sign.", "r²SCAN": -3.22, "PBEsol": -3.26, "LAK": -3.14, "HSE06": -3.04, "r²SCAN with spin–orbit coupling": -4.79}, {"member": "LuTl3 (Pm-3m)", "note": "In r²SCAN its bands' parts of the mean Hall coefficient for equal paths nearly cancel, so unequal scattering could change even its sign.", "r²SCAN": -2.41, "PBEsol": -2.47, "LAK": -2.28, "HSE06": -2.33, "r²SCAN with spin–orbit coupling": -3.4}], "agreement": {"margin": 0.05, "all methods": {"on_each_member's_sign": {"agree": 4, "disagree": 0}, "on_each_pair's_order": {"agree": 5, "disagree": 1}}, "PBEsol against r²SCAN": {"on_each_member's_sign": {"agree": 4, "disagree": 0}, "on_each_pair's_order": {"agree": 6, "disagree": 0}, "mean_difference": 0.003, "mean_absolute_difference_as_percent_of_the_mean_size": 4.9, "mean_absolute_difference_in_changes_between_members_as_percent_of_their_mean_size": 17.6}, "LAK against r²SCAN": {"on_each_member's_sign": {"agree": 4, "disagree": 0}, "on_each_pair's_order": {"agree": 6, "disagree": 0}, "mean_difference": 0.0525, "mean_absolute_difference_as_percent_of_the_mean_size": 2.8, "mean_absolute_difference_in_changes_between_members_as_percent_of_their_mean_size": 8.2}, "HSE06 against r²SCAN": {"on_each_member's_sign": {"agree": 4, "disagree": 0}, "on_each_pair's_order": {"agree": 6, "disagree": 0}, "mean_difference": 0.1, "mean_absolute_difference_as_percent_of_the_mean_size": 4.2, "mean_absolute_difference_in_changes_between_members_as_percent_of_their_mean_size": 6.8}, "r²SCAN with spin–orbit coupling against r²SCAN": {"on_each_member's_sign": {"agree": 4, "disagree": 0}, "on_each_pair's_order": {"agree": 5, "disagree": 1}, "mean_difference": -1.49, "mean_absolute_difference_as_percent_of_the_mean_size": 62.6, "mean_absolute_difference_in_changes_between_members_as_percent_of_their_mean_size": 75.2}}}, {"quantity": "the mean weak-field Hall coefficient at 295 K, for the phonons' own scattering, in 1e-10 m³/C", "methods_and_checks": ["Plane-wave PAW DFT, on perfect crystals at zero pressure, some of which may really be disordered, or stable only at another pressure or temperature. The main method is r²SCAN. The linearised Boltzmann equation was solved at 295 K, at each functional's own 0 K lattice and without spin–orbit coupling, with harmonic phonons and their couplings from density-functional perturbation theory. It leaves out thermal expansion, anharmonicity, defects and all other scattering. The mean is a third of the Hall tensor's trace, and is negative for electrons. Our Hall coefficients missed their lab check, which was fixed beforehand for equal paths. In 15 nonmagnetic compounds at room temperature, two of them silicides and none an aluminide, the main method's differed from the measured ones by a median 59%, with one sign wrong, and 5 of 14 elements' signs were wrong too. For equal times the compounds' differed by 57%, with no sign wrong. With the phonons' own scattering they differed by 39%, with no sign wrong, in the 14 that gave a value. Most of the measurements are of films or were read off figures, and three doubtful ones were left out. Other studies of three of our worst misses, which we looked for only afterwards, differ from those used by up to tenfold and lie nearer to ours, so these figures may overstate our errors up to twofold."], "members": [{"member": "CaTl3 (Pm-3m)", "r²SCAN": -0.837, "PBEsol": -0.512, "RPBE": -1.08}, {"member": "YTl3 (Pm-3m)", "r²SCAN": -2.57, "PBEsol": -2.51, "RPBE": -2.66}, {"member": "LaTl3 (Pm-3m)", "note": "In HSE06 the program warned of a possible lower state, with a gap or unpaired spins, though true metals can get that warning too. None was searched for.", "r²SCAN": -3.1, "PBEsol": -2.82, "RPBE": -3.37}, {"member": "LuTl3 (Pm-3m)", "r²SCAN": -2.31, "PBEsol": -2.41, "RPBE": -1.58}], "agreement": {"margin": 0.05, "all methods": {"on_each_member's_sign": {"agree": 4, "disagree": 0}, "on_each_pair's_order": {"agree": 6, "disagree": 0}}, "PBEsol against r²SCAN": {"on_each_member's_sign": {"agree": 4, "disagree": 0}, "on_each_pair's_order": {"agree": 6, "disagree": 0}, "mean_difference": 0.141, "mean_absolute_difference_as_percent_of_the_mean_size": 8.7, "mean_absolute_difference_in_changes_between_members_as_percent_of_their_mean_size": 21.2}, "RPBE against r²SCAN": {"on_each_member's_sign": {"agree": 4, "disagree": 0}, "on_each_pair's_order": {"agree": 6, "disagree": 0}, "mean_difference": 0.0317, "mean_absolute_difference_as_percent_of_the_mean_size": 15.1, "mean_absolute_difference_in_changes_between_members_as_percent_of_their_mean_size": 44.7}}}, {"quantity": "the transverse magnetoresistance at 295 K, in 10 T and for a path of 10 nm, in %", "methods_and_checks": ["Plane-wave PAW DFT, on perfect crystals at zero pressure, some of which may really be disordered, or stable only at another pressure or temperature. The main method is r²SCAN. Every method takes the main one's 0 K lattice. The transport is semiclassical, and the scattering isn't calculated: all states are assumed to have equal paths. It's a mean over three axes at right angles, and has no lab check."], "members": [{"member": "CaTl3 (Pm-3m)", "r²SCAN": 2.2, "PBEsol": 2.2, "LAK": 2.2, "HSE06": 2.3, "r²SCAN with spin–orbit coupling": 1.1}, {"member": "YTl3 (Pm-3m)", "r²SCAN": 3.5, "PBEsol": 3.4, "LAK": 3.5, "HSE06": 3.4, "r²SCAN with spin–orbit coupling": 2.3}, {"member": "LaTl3 (Pm-3m)", "note": "In HSE06 the program warned of a possible lower state, with a gap or unpaired spins, though true metals can get that warning too. None was searched for.", "r²SCAN": 3.8, "PBEsol": 3.7, "LAK": 3.9, "HSE06": 3.8, "r²SCAN with spin–orbit coupling": 2.5}, {"member": "LuTl3 (Pm-3m)", "r²SCAN": 3.1, "PBEsol": 3.1, "LAK": 3.2, "HSE06": 3.1, "r²SCAN with spin–orbit coupling": 2.3}], "agreement": {"margin": 0.01, "all methods": {"on_each_member's_sign": {"agree": 4, "disagree": 0}, "on_each_pair's_order": {"agree": 5, "disagree": 0, "too_close_to_tell": 1}}, "PBEsol against r²SCAN": {"on_each_member's_sign": {"agree": 4, "disagree": 0}, "on_each_pair's_order": {"agree": 6, "disagree": 0}, "mean_difference": -0.05, "mean_absolute_difference_as_percent_of_the_mean_size": 1.6, "mean_absolute_difference_in_changes_between_members_as_percent_of_their_mean_size": 7.7}, "LAK against r²SCAN": {"on_each_member's_sign": {"agree": 4, "disagree": 0}, "on_each_pair's_order": {"agree": 6, "disagree": 0}, "mean_difference": 0.05, "mean_absolute_difference_as_percent_of_the_mean_size": 1.6, "mean_absolute_difference_in_changes_between_members_as_percent_of_their_mean_size": 7.7}, "HSE06 against r²SCAN": {"on_each_member's_sign": {"agree": 4, "disagree": 0}, "on_each_pair's_order": {"agree": 6, "disagree": 0}, "mean_difference": 0.0, "mean_absolute_difference_as_percent_of_the_mean_size": 1.6, "mean_absolute_difference_in_changes_between_members_as_percent_of_their_mean_size": 11.5}, "r²SCAN with spin–orbit coupling against r²SCAN": {"on_each_member's_sign": {"agree": 4, "disagree": 0}, "on_each_pair's_order": {"agree": 5, "disagree": 0, "too_close_to_tell": 1}, "mean_difference": -1.1, "mean_absolute_difference_as_percent_of_the_mean_size": 34.9, "mean_absolute_difference_in_changes_between_members_as_percent_of_their_mean_size": 30.8}}}]}